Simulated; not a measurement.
{"formula": "AgGaO2", "space_group": "P6_3/mmc", "property": "quasiparticle band gap", "method": {"name": "G₀W₀ from r²SCAN with the DFT code's correction for the incomplete basis, without phonons or spin–orbit coupling, but for the values that name the coupling", "program": "The DFT code, with the basis correction from", "known_error": "In our tests on 29 compounds of Ag, G₀W₀ from r²SCAN with the basis correction and the self-energy's diagonal alone missed 16 measured band gaps by 0.2 eV on average (by 7% in the median) and by 0.4 at worst, and was too wide in 4 and too narrow in 12. It lay from 0.27 eV below to 0.70 eV above the 13 measured optical gaps, which excitons can lower, and differed from them by 9% in the median. Spin–orbit coupling was included in those tests."}, "notes": ["For the gap with spin–orbit coupling, each band edge is moved as the coupling moves it in r²SCAN.", "Excitons absorb light below this gap: by some tens of meV in a covalent semiconductor, by up to several tenths of an eV in an oxide, and by 1 to 4 eV where molecular ions or separate groups, such as NO₂⁻ or VO₄³⁻, hold them.", "Coordinates of k are in the reciprocal axes of the conventional cell."], "caution": "Some of these results are doubtful; see the notes after them.", "structure": {"cell": {"a": 2.984, "c": 12.418}, "sites": [["Ag", "2c", "1/3", "2/3", 0.25], ["Ga", "2a", 0, 0, 0], ["O", "4f", "1/3", "2/3", 0.0808]], "relaxed_in": "r²SCAN", "starting_structure": "a calculated one from the Open Quantum Materials Database"}, "values": {"band_gap_eV": 2.42, "gap_type": "indirect", "valence_top_at": "near k = (0.4, 0.17, 0)", "conduction_bottom_at": "Γ", "least_direct_gap_eV": 3.64, "least_direct_gap_at": "Γ", "numerical_error_eV": 0.26, "quasiparticle_weight_at_valence_top": 0.76, "quasiparticle_weight_at_conduction_bottom": 0.8, "gap_between_the_same_states_in_r²SCAN_eV": 1.16, "gap_between_the_same_states_with_bare_exchange_eV": 9.0, "band_gap_with_spin_orbit_eV": 2.42, "least_direct_gap_with_spin_orbit_eV": 3.6}, "measured": ["Measured on AgGaO2 (α, delafossite, R-3m): band gap 2.38 eV.", "Measured on AgGaO2 (Pna21): band gap 2.2 eV (powder).", "Measured on AgGaO2 (β, cristobalite type): band gap 2.18 eV.", "Measured on AgGaO2 (β, cristobalite structure, Pna21): band gap 2.18 eV.", "Measured on AgGaO2 (3-layer polytype, R-3m): band gap 2.5 eV (powder, diffuse reflectance).", "Measured on AgGaO2 (β, Pna21): band gap 2.1 eV."], "ground_state": {"method": "r²SCAN", "program": "dft", "energy_above_hull_meV_per_atom": 0, "band_gap_eV": 1.13, "magnetic_order": "none"}, "notes_on_the_results": {"notes": ["In r²SCAN the valence-band top is at M, where G₀W₀'s band is too near its own top to tell which is higher.", "On 243 k-points, with the screening and the empty bands cut off at 100 eV, G₀W₀'s gap is an unconverged 2.00 eV between the final edge states. Extrapolating the mesh, from 128 and 243 points, changes that by +0.06 eV. The DFT code's own correction for the incomplete basis, taken from two further runs on that finer mesh, one without it and one with it and with the program's own choice of bands and screening cutoff, changes it by +0.36 eV. An edge lies between the mesh's points, where the correction is interpolated. The numerical error is about ±0.26 eV, mostly from the basis. The basis's share of that error isn't measured for this crystal, but is taken as 40% of the correction, and at least 0.25 eV.", "G₀W₀ more than doubles r²SCAN's gap, so it depends more than usual on that start. In our tests on 14 such crystals (with an extrapolated basis), a start from HSE06 gave 0.1 to 1.3 eV more, with a median of 0.45.", "The compact d levels of Ag converge very slowly with the basis in GW, so where they form a band edge, the gap rests on the DFT code's correction for that basis, and may be off by a few tenths of an eV.", "Spin–orbit coupling changes r²SCAN's gap by under 0.02 eV.", "As is usual, this G₀W₀ takes only the self-energy's diagonal, and linearises the quasiparticle equation. The weights Z are from the runs without the basis correction.", "The DFT code gives the quasiparticle levels and their correction for the basis, and our own scripts extrapolate them in k-points and interpolate them onto a denser mesh of k-points."]}, "run_times": {"this_property": ["G₀W₀@r²SCAN quasiparticle energies with their ground state (8 atoms, 128 k-points, 261 bands, 100 eV screening cutoff): 26 s on 4 vCPUs (AMD EPYC).", "G₀W₀@r²SCAN quasiparticle energies with their ground state (8 atoms, 243 k-points, 261 bands, 100 eV screening cutoff): 15 s on 16 vCPUs (AMD EPYC).", "r²SCAN single point with band energies, 2 runs (8 atoms, 128 k-points): 6 s (bands at 39 k-points) and 7 s (bands at 1 k-point) on 4 vCPUs (AMD EPYC).", "G₀W₀@r²SCAN quasiparticle energies without the basis correction, with their ground state (8 atoms, 243 k-points, 261 bands, 100 eV screening cutoff): 1.9 min on 4 vCPUs (Intel Xeon).", "G₀W₀@r²SCAN quasiparticle energies with the basis correction, with their ground state (8 atoms, 243 k-points, 190 bands, 100 eV screening cutoff): 2.0 min on 4 vCPUs (Intel Xeon).", "r²SCAN+SOC single point with band energies (8 atoms, 128 k-points, with a search for the band edges over many further k-points): 4 s on 16 vCPUs (AMD EPYC).", "Together these used 23 vCPU-minutes."]}}